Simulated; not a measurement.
{"formula": "Hf5Nb", "space_group": "P-62m", "property": "relaxed structure and formation energy", "method": {"name": "r²SCAN", "program": "dft", "known_error": "On alloys and other crystals with few anions or none in our tests, it missed measured formation enthalpies by 0.05 eV per atom and volumes by 1.5% on average. Its competing phases and elements may have used any of our builds. Put on one zero, their energies agreed within 0.13 meV per atom in nine of ten, but about one magnetic run in fifty ended in another state."}, "notes": ["A learned potential took the relaxation's first steps, and DFT finished it. No distortion of lower symmetry was looked for, except any that an order of spins or orbitals brings, so the crystal may be unstable against one.", "The values with spin–orbit coupling rest on a further run, with no atom moved. All the others leave it out.", "The hull is built from a list of measured and predicted phases of these elements, in the same method. Most of those were relaxed by a learned potential and then loosely by DFT, which in a few left the potential's cell as it was.", "In our tests the cohesive energies of 22 transition metals missed by 0.4 eV per atom on average, and a compound carries its elements' errors in proportion.", "The states at the Fermi level are averaged over about 0.1 eV.", "A label such as Hf1 counts that element's sites, in the structure's order.", "The formation energy is relative to hcp Hf and bcc Nb.", "Our list of phases has no other structure of this formula, so none was compared."], "structure": {"cell": {"a": 5.468, "c": 5.018}, "sites": [["Hf", "2c", "1/3", "2/3", 0], ["Hf", "3g", 0.3237, 0, 0.5], ["Nb", "1a", 0, 0, 0]], "relaxed_in": "r²SCAN", "before_relaxation": {"source": "a calculated one from the Open Quantum Materials Database", "space_group": "P-62m", "cell": {"a": 5.463, "c": 5.028}, "sites": [["Hf", "2c", "1/3", "2/3", 0], ["Hf", "3g", 0.3246, 0, 0.5], ["Nb", "1a", 0, 0, 0]]}}, "values": {"formation_energy_eV_per_atom": 0.086, "energy_above_hull_meV_per_atom": 86, "cohesive_energy_eV_per_atom": 6.29, "band_gap_eV": 0.0, "states_at_fermi_level_per_eV_per_atom": 1.12, "unenhanced_sommerfeld_coefficient_mJ_per_K2_per_mol_of_atoms": 2.64, "density_g_per_cm3": 12.59, "volume_Å3_per_atom": 21.66, "magnetic_order": "none", "formation_energy_with_spin_orbit_eV_per_atom": 0.085, "band_gap_with_spin_orbit_eV": 0.0, "states_at_fermi_level_with_spin_orbit_per_eV_per_atom": 1.13, "dimensions_of_bonding": 3, "is_polar": false, "nearest_neighbours_Å": {"Hf–Hf": 3.07, "Hf–Nb": 3.07}, "neighbours": {"Hf1": "9 Hf (6 at 3.12 and 3 at 3.16 Å) and 3 Nb at 3.16 Å [anticuboctahedron]", "Hf2": "10 Hf (2 at 3.07, 4 at 3.12 and 4 at 3.20 Å) and 2 Nb at 3.07 Å [anticuboctahedron]", "Nb": "12 Hf (6 at 3.07 and 6 at 3.16 Å) [anticuboctahedron]"}, "lowest_mixture_of_other_formulas": [{"formula": "Hf", "share_of_atoms": 0.833}, {"formula": "Nb", "share_of_atoms": 0.167}], "energy_above_that_mixture_meV_per_atom": 86}, "notes_on_the_results": {"notes": ["No lower state came from starting with parallel or opposed spins."]}, "run_times": {"relaxation_and_ground_state": ["The learned potential PET-MAD, first guess at the structure, which DFT may not use (6 atoms): 10 s on 4 vCPUs (Intel Xeon).", "r²SCAN single point, 15 runs: from 12 s (6 atoms, 336 k-points, light settings) to 68 s (12 atoms, 196 k-points, spin-polarised, light settings) on 4 vCPUs (Intel Xeon), summing to 7.9 min.", "r²SCAN single point, 2 runs (12 atoms, spin-polarised, light settings): 13 s (192 k-points) and 36 s (168 k-points) on 16 vCPUs.", "r²SCAN relaxation (6 atoms, 392 k-points, 4 steps): 22 s on 4 vCPUs (Intel Xeon).", "r²SCAN single point with band energies (6 atoms, 392 k-points, bands at 147 k-points): 44 s on 4 vCPUs (Intel Xeon).", "r²SCAN single point with density of states (6 atoms, 162 k-points, 1,296-point k-mesh for the density of states): 20 s on 4 vCPUs (Intel Xeon).", "r²SCAN+SOC single point with density of states (6 atoms, 162 k-points, 1,296-point k-mesh for the density of states): 24 s on 16 vCPUs (AMD EPYC).", "Together these used 57 vCPU-minutes."]}}